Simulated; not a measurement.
{"fragment": "BF", "formula": "BF", "face": "Mo(111)", "about": "Part of a network of reactions for the thermal atomic layer deposition of Mo on itself. The slab was cut from the crystal at rev-vdW-DF2's lattice (a = 3.149 Å), and is 9.7 Å thick, with its lowest 50% of atoms held. In rev-vdW-DF2 its surface energy is 8% above that of the lowest face that was tried, (110). In rev-vdW-DF2's tests of this slab with Cl, CO and an adatom, a finer k-mesh than the energies' moved an energy of adsorption by up to 0.03 eV (1.5%), a wider cell (where the site was the same) by 0.010 eV (0.6%), and more held layers by 0.06 eV (3.7%), where the percentages are of those energies' mean size.", "method": "Plane-wave PAW DFT. rev-vdW-DF2 made the structures and vibrations, from starts that learned potentials proposed, and r²SCAN+rVV10, optB88-vdW and RPBE are single points on those structures. optB88-vdW is close kin to rev-vdW-DF2, so their agreement shows little, and RPBE has no dispersion, so it binds large fragments too weakly. A star marks what is adsorbed. Each fragment is alone in its cell on a clean face, where a film that grows is crowded and rough. Energies are electronic, with no zero-point energy unless they say so. The slab is Mo84, with its lowest 42 atoms held, in a cell of 1.20 nm² by 25 Å, with a dipole correction. Its k-mesh is 2×2 shifted for structures and 3×3 shifted for energies, which are extrapolated from a Gaussian smearing of 0.2 eV. Each energy had a search for lower electronic states. rev-vdW-DF2's also tested for a magnet, and the other methods have spin only where it found one. Free molecules and solids were relaxed in rev-vdW-DF2 too, in cells and meshes of their own, and each method has one cutoff for them and the slab. Atoms count as bonded within 1.22 times the sum of their covalent radii plus 0.1 Å, and hollows of different stacking aren't told apart. Wavenumbers are with the slab held still, so by the reduced mass the stretch of a bond to one of its atoms is too low, by up to about half where that atom is much the lighter.", "search": "The learned potential PET-MAD relaxed 40 starts, which were made by docking it at random sites. It then tried 16 changes to the lowest. Another learned potential relaxed 48 more starts. DFT relaxed 2 of the proposed structures.", "known_errors": ["Against 9 binding energies of H, O and small molecules on Ru, Rh and Ir, derived from measurements, the mean absolute error was 0.33 eV (29% of the mean size) in rev-vdW-DF2, 0.49 (43%) in r²SCAN+rVV10, 0.33 (29%) in optB88-vdW and 0.29 (25%) in RPBE. In rev-vdW-DF2, all of them were too strong. RPBE's error is mostly that of NH₃ and two alkanes, which it binds too weakly or not at all. In rev-vdW-DF2, 7 differences between them of over 0.2 eV (0.61 on average) were 25% off, and 100% had the right sign. So rev-vdW-DF2 missed our pass mark (0.2 eV and 25%, with differences under 50% off and 85% right in sign). Trends between faces are barely tested. No measured case had a halogen, a precursor or a large ligand, or was on Mo or a compound.", "A random 75 early fragments were searched again, about three times as hard and from another seed. In rev-vdW-DF2 that found a state over 0.1 eV lower (3% of a mean formation energy) in 6 of them, by at most 0.8 eV. The larger ones among them had had about 50 to 65 starts on PET-MAD, where later ones have 112."], "formation_energy_eV": {"reaction": "BH3(g) + HF(g) → BF* + 2 H2(g)", "rev-vdW-DF2": -2.56, "r²SCAN+rVV10": -2.7, "optB88-vdW": -2.45, "RPBE": -2.12, "range": "0.58 eV, 24% of their mean size (0.25 eV without RPBE)", "signs": "agree"}, "in_rev-vdW-DF2": {"bonded": "B to 4 Mo", "bonds_to_the_slab_Å": {"B1–Mo(s)": [2.13, 2.66, 2.67, 2.71]}, "own_bonds_Å": {"B1–F2": 1.35}, "bader_charge_e": -0.65, "bader_charges_e": {"B1": 0.24, "F2": -0.89}, "work_function_eV": {"clean": 4.27, "with_it": 4.39}, "d_band_centre_of_the_bonded_atoms_when_clean_eV": -0.14, "largest_move_of_a_slab_atom_Å": 0.08, "wavenumbers_cm-1": "62 77 140 144 311 1147", "structure_Å": "B1 0.00 0.00 0.61; F2 0.02 -0.01 1.97; Mo(s) 0.03 0.00 -1.52; Mo(s) 2.59 -0.50 0.01; Mo(s) -1.68 -1.97 0.02; Mo(s) -0.82 2.46 0.01"}, "run_times": ["a search for a fragment's poses with the learned potential PET-MAD (86 atoms): 347 s on 16 vCPUs (Intel Xeon).", "relaxations with a learned potential, and not DFT (86 atoms): 8 s on one shared H100.", "rev-vdW-DF2 relaxation of a slab, 3 runs (84 to 86 atoms): 71 to 399 s each on 16 vCPUs (AMD EPYC, Intel Xeon).", "rev-vdW-DF2 single point on a slab, with a search for lower electronic states, 3 runs (84 to 86 atoms): 55 to 929 s each on 16 vCPUs (AMD EPYC, Intel Xeon).", "r²SCAN+rVV10 single point on a slab, with a search for lower electronic states, 2 runs (84 to 86 atoms): 183 to 327 s each on 16 vCPUs (AMD EPYC, Intel Xeon).", "optB88-vdW single point on a slab, with a search for lower electronic states, 2 runs (84 to 86 atoms): 81 to 176 s each on 16 vCPUs (Intel Xeon).", "RPBE single point on a slab, with a search for lower electronic states, 2 runs (84 to 86 atoms): 128 to 168 s each on 16 vCPUs (AMD EPYC, Intel Xeon).", "rev-vdW-DF2 force constants of an adsorbate by finite differences in the DFT code (86 atoms): 709 s on 16 vCPUs (Intel Xeon)."]}